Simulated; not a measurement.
{"title": "On amorphous HfOF₂, HCl hands one Cl to one Hf atom, and leaves with one of the surface's halogen atoms", "sort": "barrier of a ligand exchange", "process": "A model of a step in thermal atomic layer etching. Materials and reagents are varied systematically, so this pair needn't be a known or workable etch.", "equation": "F* + HCl → Cl* + HF", "notation": "A star marks what is bound to the surface. Each gas is the one written molecule, though some would condense or form dimers, as those of Al and Ga do strongly.", "surface": "amorphous HfOF₂. The reacting atom is one of the top Hf atoms, chosen for its bonds to F. It starts with 6 F as neighbours, of which 1 F is terminal. Only paths that hand the ligand to that atom were searched. A deeper search found a form 0.24 eV lower in r²SCAN+rVV10, from which no path was sought.", "series": [{"series": "On fluorides and fluorinated surfaces, HCl hands one Cl to a metal atom, and leaves with one of the surface's halogen atoms", "what_changes": "the surface", "here": "amorphous HfOF₂"}, {"series": "On amorphous HfOF₂, a reagent hands one Cl to one Hf atom, and leaves with one of the surface's halogen atoms", "what_changes": "the reagent", "here": "HCl"}, {"series": "On amorphous HfOF₂, HL hands one L to one Hf atom, and leaves with one of the surface's halogen atoms", "what_changes": "the ligand L", "here": "Cl"}], "method": {"slab": "The slab is the lowest of 16 melts that were quenched within about 25 ps by the learned potential PET-MAD with D3(BJ). Both its sides were relaxed in r²SCAN+rVV10 before its lowest atoms were held. For this record DFT relaxed all but the 36 held atoms of the slab's 104 (Hf₂₆O₂₆F₅₂), in a periodic cell of 11.80 by 11.80 Å at 90° (1.39 nm²) that is 25 Å high.", "dft": "Plane-wave PAW DFT, with a cutoff of 570 eV (around which the plane waves fade out), the Γ point alone, Gaussian smearing of 0.02 eV and a dipole correction. Each gas is one molecule in a box, at the same cutoff. Structures were converged on r²SCAN+rVV10's own forces, to 0.03 eV/Å unless a doubt says otherwise, by our optimiser, in which a learned potential only chooses the next point. Each energy is then a single point with a search for lower electronic states, magnetic ones included. The values in HSE06-D3(BJ), rev-vdW-DF2, RPBE and ωB97M-V are such single points on r²SCAN+rVV10's structures, and not those methods' own minima or saddles. RPBE has no dispersion term, so can put a state that dispersion binds, as it does a large adsorbed molecule, far too high.", "search": "Paths were searched with the potential PET-MAD (PET-MAD-S 1.6, learned from r²SCAN without spin), with D3(BJ) added. From 15 choices of reacting atoms it relaxed 222 poses with the bonds half made, tried to climb from 34 of them to saddles, and drove the bonds from 20 other starts, and found 37 paths, repeats included. The choices were of these sorts: H goes to a terminal F of the same Hf atom; H goes to a bridging F of the same Hf atom; H goes to a terminal F that isn't bonded to that Hf atom; H goes to a bridging F that isn't bonded to that Hf atom. 3 of the lowest paths were then tried in DFT. The record gives one that runs downhill from the gas if there is one, and otherwise the lowest, preferring those without side reactions. Each saddle has a negative curvature in DFT, and was followed down on both sides. A lower path, or another reaction altogether, may exist. Any barrier between the gas and the path's start wasn't searched for in DFT. Where a path's products lie above its saddle, it was ranked mostly by their energy in the potential. The potential also searched for deeper bound states, from about 30 starts in which the ligand had already passed. In r²SCAN+rVV10, none had a rise to the products over 0.1 eV above the path's largest.", "zero_point_terms": "They are harmonic, from the vibrations of 9 atoms at and around the reacting bonds, with all the others held.", "warnings": "The optimiser's points go through the program's interface for dynamics, which can warn of a trajectory's energy whenever the search jumps to an unrelated structure. A real change of electronic state at a given structure shows against its single point, and is then listed as a doubt."}, "known_errors": ["This sort missed our check against the temperatures at which chlorosilanes begin to exchange Cl for F on fluoride powders, which tests only an order. Over 14 cases, the path's highest point over the free reagent in r²SCAN+rVV10 put 16 of 22 like pairs (73%) in the measured order, where the mark was 75% and chance gives 50%. No other reagent or sort of surface was tested. Si(CH₃)₄, which doesn't react, lay above SiCl₄ on 5 of the 5 fluorides that have both values, where the mark was 5 of 6. No single step's measured barrier was found.", "A search with twice the effort and another seed led DFT to a highest saddle or a product over 0.1 eV lower in 8 of 28 repeated cases (by up to 1.19 eV), and to another sort of outcome in 3. On bare oxides alone, it found a lower one in 4 of 7. A finer k-mesh changed 14 cases' energies by 0.003 eV on average (0.4% of their mean size), and by at most 0.01.", "Molecules and crystals passed our check of the changes between like cases, against measured or tabulated enthalpies, which include the vibrations that these energies lack. r²SCAN+rVV10's mean errors, with their shares of the enthalpies' mean size, were 0.17 eV (5%) for 19 sublimations of halides, 0.10 eV (9%) for 13 gaseous dimers and adducts, 0.31 eV (33%) for 9 gas reactions that each exchange two to four F for Cl (half of it from InF₃ alone) and 0.33 eV (35%) for 4 reactions that form gaseous acetylacetonates. In the first two groups its values mostly lie above the enthalpies. On r²SCAN+rVV10's structures the four shares were 4, 8, 50 and 52% in HSE06-D3(BJ); 11, 10, 39 and 46% in rev-vdW-DF2; 43, 42, 41 and 53% in RPBE; 4, 5, 35 and 24% in ωB97M-V.", "Energies are electronic ones, extrapolated to no smearing, with no zero-point, thermal or entropy terms and no spin–orbit coupling. They hold for this slab and coverage, and the slab's size wasn't varied for this case."], "doubts": ["An amorphous surface has many unlike sites, and this is one site of one small model.", "Some of these results are doubtful; see the notes after them."], "reacting_bonds": {"site_and_mechanism": "H goes to a terminal F of the same Hf atom", "bonds_to_form": ["Cl106–Hf59", "H105–F48"], "bonds_to_break": ["H105–Cl106"], "bonds_free_to_break_or_stay": ["F48–Hf59"]}, "outcome": "One saddle was found on the path. The step's largest rise is from the adsorbed complex to the products apart.", "values": [{"quantity": "barrier", "definition": "The energy of the saddle less that of the adsorbed complex. The path itself starts 0.31 eV above the latter, and no barrier between those two was calculated.", "eV": {"r²SCAN+rVV10": 0.64, "HSE06-D3(BJ)": 0.68, "rev-vdW-DF2": 0.64, "RPBE": 0.57, "ωB97M-V": 0.72}, "agreement": "The slab's 4 methods with dispersion span 0.08 eV, or 12% of r²SCAN+rVV10's value.", "zero_point_term_to_add_eV": {"r²SCAN+rVV10": -0.05}}, {"quantity": "saddle's energy from the gas", "definition": "The energy of the saddle less that of the reactants apart. It's negative where the saddle lies below the gas's level.", "eV": {"r²SCAN+rVV10": 0.07, "HSE06-D3(BJ)": 0.15, "rev-vdW-DF2": 0.16, "RPBE": 0.51, "ωB97M-V": 0.21}, "agreement": "The slab's 4 methods with dispersion agree on the sign, and span 0.14 eV. RPBE, without dispersion, has the same sign as r²SCAN+rVV10.", "zero_point_term_to_add_eV": {"r²SCAN+rVV10": 0.01}}, {"quantity": "reverse barrier", "definition": "The energy of the saddle less that of the path's end.", "eV": {"r²SCAN+rVV10": 0.17, "HSE06-D3(BJ)": 0.21, "rev-vdW-DF2": 0.12, "RPBE": 0.11, "ωB97M-V": 0.29}, "agreement": "The slab's 4 methods with dispersion span 0.17 eV, or 100% of r²SCAN+rVV10's value.", "zero_point_term_to_add_eV": {"r²SCAN+rVV10": -0.1}}, {"quantity": "largest rise", "definition": "Each method's own largest rise from one state to a later one, between the reactants and the products, among the states that it calculated. In r²SCAN+rVV10 it's from the adsorbed complex to the products apart.", "eV": {"r²SCAN+rVV10": 0.84, "HSE06-D3(BJ)": 0.7, "rev-vdW-DF2": 0.75, "RPBE": 0.57, "ωB97M-V": 0.76}, "agreement": "The slab's 4 methods with dispersion span 0.14 eV, or 17% of r²SCAN+rVV10's value.", "zero_point_term_to_add_eV": {"r²SCAN+rVV10": -0.02}}, {"quantity": "adsorption energy", "definition": "The energy of the adsorbed complex less that of the reactants apart. It's negative where the gas binds, before it reacts. Only places near the reacting sites were searched.", "eV": {"r²SCAN+rVV10": -0.58, "HSE06-D3(BJ)": -0.53, "rev-vdW-DF2": -0.48, "RPBE": -0.06, "ωB97M-V": -0.51}, "agreement": "The slab's 4 methods with dispersion agree on the sign, and span 0.10 eV, or 17% of r²SCAN+rVV10's value. RPBE, without dispersion, has the same sign as r²SCAN+rVV10.", "zero_point_term_to_add_eV": {"r²SCAN+rVV10": 0.06}}, {"quantity": "reaction energy", "definition": "The energy of the products apart less that of the reactants apart. It's negative where the step releases energy. The surface after was relaxed from this path's end, and may not be in its lowest form.", "eV": {"r²SCAN+rVV10": 0.26, "HSE06-D3(BJ)": 0.17, "rev-vdW-DF2": 0.27, "RPBE": 0.3, "ωB97M-V": 0.25}, "agreement": "The slab's 4 methods with dispersion agree on the sign, and span 0.10 eV, or 38% of r²SCAN+rVV10's value. RPBE, without dispersion, has the same sign as r²SCAN+rVV10.", "zero_point_term_to_add_eV": {"r²SCAN+rVV10": 0.05}}, {"quantity": "reaction energy before anything leaves", "definition": "The energy of the path's end less that of the reactants apart.", "eV": {"r²SCAN+rVV10": -0.11, "HSE06-D3(BJ)": -0.06, "rev-vdW-DF2": 0.04, "RPBE": 0.41, "ωB97M-V": -0.08}, "agreement": "The slab's 4 methods with dispersion disagree on the sign, and span 0.15 eV, or 136% of r²SCAN+rVV10's value. RPBE, without dispersion, has the opposite sign to r²SCAN+rVV10.", "zero_point_term_to_add_eV": {"r²SCAN+rVV10": 0.12}}, {"quantity": "desorption energy of what leaves", "definition": "The energy of the products apart less that of the path's end. It includes the surface's relaxation afterwards, and no barrier to it was searched for.", "eV": {"r²SCAN+rVV10": 0.37, "HSE06-D3(BJ)": 0.23, "rev-vdW-DF2": 0.22, "RPBE": -0.1, "ωB97M-V": 0.33}, "agreement": "The slab's 4 methods with dispersion agree on the sign, and span 0.15 eV, or 41% of r²SCAN+rVV10's value. RPBE, without dispersion, has the opposite sign to r²SCAN+rVV10.", "zero_point_term_to_add_eV": {"r²SCAN+rVV10": -0.07}}, {"quantity": "reaction energy once the surface has settled", "definition": "The same equation's energy, with the surface after in the lowest form that a separate search found for the ligand on that atom. It was relaxed by DFT, at a cutoff of 570 eV throughout, and no path to it was calculated. This record's doubts don't cover that form. It counts from the lower form of the starting surface, and not from the path's own. Any moves count from a rebuilt surface, 0.24 eV below the prepared one in r²SCAN+rVV10, in which the Hf atom has moved 2.1 Å and has 6 F and 1 O as neighbours. r²SCAN+rVV10 chose those forms, and in RPBE the path's own starting surface is lower, and in RPBE the path's own product is lower.", "eV": {"r²SCAN+rVV10": 0.25, "rev-vdW-DF2": 0.26, "RPBE": 0.31, "HSE06-D3(BJ)": 0.15, "ωB97M-V": 0.23}, "agreement": "The slab's 4 methods with dispersion agree on the sign, and span 0.11 eV, or 44% of r²SCAN+rVV10's value. RPBE, without dispersion, has the same sign as r²SCAN+rVV10."}], "rate_constants": {"about": "log₁₀ of rates in s⁻¹ over one saddle at one site, by harmonic transition-state theory. Each takes its method's energies, and r²SCAN+rVV10's quantum vibrations of the atoms that the zero-point terms cover, with those under 50 cm⁻¹ raised to that. The spread is that of the methods with dispersion. It isn't the whole error, since tunnelling, other paths, anharmonic motion and the other atoms' entropy are left out. None is given where a barrier is too low for the theory, or from a molecule that the method binds by under 3kT. They haven't been checked against measurements, and aren't rates of growth or etching.", "tables": [{"of": "From the gas over the saddle. It's for a free site and an ideal gas at 1 Torr, and holds while adsorbed molecules mostly desorb again. None is given where they would mostly fill the site. The products lie above this saddle, so the whole step can be far slower.", "rates": [{"celsius": 150, "log10_per_second": {"r²SCAN+rVV10": 1.6, "HSE06-D3(BJ)": 0.6, "rev-vdW-DF2": 0.5, "RPBE": -3.8, "ωB97M-V": -0.2}, "spread_in_decades": 1.8}, {"celsius": 250, "log10_per_second": {"r²SCAN+rVV10": 1.7, "HSE06-D3(BJ)": 0.9, "rev-vdW-DF2": 0.8, "RPBE": -2.6, "ωB97M-V": 0.3}, "spread_in_decades": 1.4}, {"celsius": 350, "log10_per_second": {"r²SCAN+rVV10": 1.9, "HSE06-D3(BJ)": 1.2, "rev-vdW-DF2": 1.1, "RPBE": -1.8, "ωB97M-V": 0.7}, "spread_in_decades": 1.2}]}, {"of": "From the adsorbed complex over the saddle. The molecule can desorb instead, so this doesn't rank gases by how readily they react. The products lie above this saddle, so the whole step can be far slower.", "rates": [{"celsius": 150, "log10_per_second": {"r²SCAN+rVV10": 5.5, "HSE06-D3(BJ)": 5.0, "rev-vdW-DF2": 5.5, "RPBE": null, "ωB97M-V": 4.5}, "spread_in_decades": 1.0}, {"celsius": 250, "log10_per_second": {"r²SCAN+rVV10": 6.8, "HSE06-D3(BJ)": 6.5, "rev-vdW-DF2": 6.9, "RPBE": null, "ωB97M-V": 6.1}, "spread_in_decades": 0.8}, {"celsius": 350, "log10_per_second": {"r²SCAN+rVV10": 7.8, "HSE06-D3(BJ)": 7.5, "rev-vdW-DF2": 7.8, "RPBE": null, "ωB97M-V": 7.1}, "spread_in_decades": 0.7}]}, {"of": "Backwards from the path's end over the saddle. The molecule can desorb instead, so this doesn't rank gases by how readily they react.", "rates": [{"celsius": 150, "log10_per_second": {"r²SCAN+rVV10": 11.6, "HSE06-D3(BJ)": 11.1, "rev-vdW-DF2": null, "RPBE": null, "ωB97M-V": 10.2}}, {"celsius": 250, "log10_per_second": {"r²SCAN+rVV10": 11.7, "HSE06-D3(BJ)": 11.3, "rev-vdW-DF2": null, "RPBE": null, "ωB97M-V": 10.6}}, {"celsius": 350, "log10_per_second": {"r²SCAN+rVV10": 11.8, "HSE06-D3(BJ)": null, "rev-vdW-DF2": null, "RPBE": null, "ωB97M-V": 10.9}}]}]}, "states": {"about": "All of these are r²SCAN+rVV10's, unless a key names another method. An atom's number is its place in the cell, and a bonded neighbour is any atom within about 1.3 times the sum of the covalent radii, which at a saddle can be a mere contact. Energies count from the surface before the step, with any arriving gas far away. An imaginary wavenumber is from DFT's curvature along a direction that the optimiser's model gave, so its size is a lower limit. Stiff vibrations are the harmonic ones above 1300 cm⁻¹, of the atoms around the reacting bonds alone. A slab's gap and edges are those of the whole thin slab at its k-points, surface states and underside included, so they aren't the material's own. Where a molecule has no bound empty level, its LUMO is a state of its box. The dipole is the whole cell's, and is positive where its positive end is on top.", "in_order": [{"state": "the surface before the step", "is": "a minimum", "lengths_Å": {"F48–Hf59": 1.87}, "bonded_neighbours_Å": {"F48": "Hf59 1.87", "Hf59": "F48 1.87, F14 2.01, F25 2.02, F28 2.05, F40 2.07, F46 2.12"}, "bader_charges_e": {"F48": -0.66, "Hf59": 2.9}, "gap_eV": {"r²SCAN+rVV10": 5.26, "HSE06-D3(BJ)": 6.54}, "band_edges_from_the_vacuum_eV": {"r²SCAN+rVV10": {"highest_filled": -8.98, "lowest_empty": -3.72}, "HSE06-D3(BJ)": {"highest_filled": -9.8, "lowest_empty": -3.26}}, "dipole_e_Å": -0.28}, {"state": "the arriving gas", "is": "a molecule of HCl", "lengths_Å": {"H105–Cl106": 1.28}, "stiff_vibrations_per_cm": [2969], "bonded_neighbours_Å": {"H105": "Cl106 1.28", "Cl106": "H105 1.28"}, "bader_charges_e": {"H105": 0.29, "Cl106": -0.29}, "homo_lumo_gap_eV": {"r²SCAN+rVV10": 7.77, "HSE06-D3(BJ)": 8.29}}, {"state": "the adsorbed complex", "is": "a minimum off the path, the lowest that was found with the gas whole, which may lie at another site", "energy_eV": -0.58, "lengths_Å": {"H105–Cl106": 1.33, "Cl106–Hf75": 2.77, "H105–F22": 1.53}, "stiff_vibrations_per_cm": [2339], "bonded_neighbours_Å": {"F22": "Hf63 2.10, Hf67 2.35", "Hf75": "F5 1.89, F39 2.11, F40 2.15, O84 1.93, O103 2.05, Cl106 2.77", "H105": "Cl106 1.33", "Cl106": "H105 1.33, Hf75 2.77"}, "bader_charges_e": {"F22": -0.77, "Hf75": 2.76, "H105": 0.45, "Cl106": -0.41, "sum over the atoms from the gas": 0.04}, "gap_eV": {"r²SCAN+rVV10": 5.25, "HSE06-D3(BJ)": 6.53}, "dipole_e_Å": -0.17, "other_bonds_since_the_reactants": "Hf75–Cl106 formed"}, {"state": "the path's start", "is": "a minimum", "energy_eV": -0.27, "lengths_Å": {"Cl106–Hf59": 3.64, "H105–F48": 2.45, "H105–Cl106": 1.28, "F48–Hf59": 1.88}}, {"state": "the saddle", "is": "a saddle", "energy_eV": 0.07, "lengths_Å": {"Cl106–Hf59": 2.64, "H105–F48": 1.25, "H105–Cl106": 1.47, "F48–Hf59": 2.05}, "angles_deg": {"H105–Cl106–Hf59": 63, "F48–Hf59–Cl106": 65, "Cl106–H105–F48": 143, "Hf59–F48–H105": 88}, "imaginary_wavenumber_per_cm": 330, "stiff_vibrations_per_cm": [1459], "bonded_neighbours_Å": {"F48": "H105 1.25, Hf59 2.05", "Hf59": "F14 2.04, F28 2.04, F40 2.05, F48 2.05, F25 2.06, F46 2.08, Cl106 2.64", "H105": "F48 1.25, Cl106 1.47", "Cl106": "H105 1.47, Hf59 2.64"}, "bader_charges_e": {"F48": -0.69, "Hf59": 2.89, "H105": 0.55, "Cl106": -0.52}, "gap_eV": {"r²SCAN+rVV10": 5.15, "HSE06-D3(BJ)": 6.4}, "dipole_e_Å": -0.04}, {"state": "the path's end", "is": "a minimum", "energy_eV": -0.11, "lengths_Å": {"Cl106–Hf59": 2.39, "H105–F48": 0.95, "H105–Cl106": 2.17, "F48–Hf59": 2.35}, "stiff_vibrations_per_cm": [3593], "bonded_neighbours_Å": {"F48": "H105 0.95, Hf59 2.35", "Hf59": "F14 2.03, F25 2.04, F28 2.06, F40 2.08, F46 2.11, F48 2.35, Cl106 2.39", "H105": "F48 0.95", "Cl106": "Hf59 2.39"}, "bader_charges_e": {"F48": -0.74, "Hf59": 2.85, "H105": 0.74, "Cl106": -0.63}, "gap_eV": {"r²SCAN+rVV10": 5.18, "HSE06-D3(BJ)": 6.43}, "dipole_e_Å": 0.05}, {"state": "the surface after the step", "is": "a minimum", "lengths_Å": {"Cl106–Hf59": 2.3}, "bonded_neighbours_Å": {"Hf59": "F14 2.01, F25 2.02, F28 2.05, F40 2.06, F46 2.12, Cl106 2.30", "Cl106": "Hf59 2.30"}, "bader_charges_e": {"Hf59": 2.82, "Cl106": -0.58}, "gap_eV": {"r²SCAN+rVV10": 5.23, "HSE06-D3(BJ)": 6.49}, "band_edges_from_the_vacuum_eV": {"r²SCAN+rVV10": {"highest_filled": -8.92, "lowest_empty": -3.69}, "HSE06-D3(BJ)": {"highest_filled": -9.73, "lowest_empty": -3.23}}, "dipole_e_Å": -0.23}, {"state": "the leaving gas", "is": "a molecule of HF", "lengths_Å": {"H105–F48": 0.92}, "stiff_vibrations_per_cm": [4093], "bonded_neighbours_Å": {"F48": "H105 0.92", "H105": "F48 0.92"}, "bader_charges_e": {"F48": -0.72, "H105": 0.72}, "homo_lumo_gap_eV": {"r²SCAN+rVV10": 9.74, "HSE06-D3(BJ)": 10.74}}]}, "structures": {"about": "Positions in Å of the reacting groups and the atoms that hold them, with the vacuum along +z. The minima and saddles are r²SCAN+rVV10's. The slab is periodic in its plane, so two bonded atoms may be printed a cell apart.", "the path's start": "F14 -1.80 12.47 15.32; F25 -4.42 9.54 15.62; F28 -4.71 12.63 15.09; F40 -1.74 10.01 16.16; F46 -2.99 10.33 13.89; F48 -3.70 11.39 17.60; Hf59 -3.35 11.26 15.76; H105 -3.76 13.74 18.31; Cl106 -3.36 14.52 17.38", "the saddle": "F14 -1.85 12.41 15.18; F25 -4.36 9.43 15.62; F28 -4.65 12.64 15.11; F40 -1.77 9.99 16.23; F46 -3.05 10.41 13.95; F48 -4.63 11.08 17.45; Hf59 -3.37 11.22 15.84; H105 -3.87 11.86 18.06; Cl106 -2.62 12.62 17.94", "the path's end": "F14 -1.87 12.42 15.24; F25 -4.34 9.43 15.67; F28 -4.61 12.72 15.07; F40 -1.78 9.96 16.11; F46 -3.07 10.41 13.92; F48 -5.42 11.25 17.03; Hf59 -3.40 11.24 15.83; H105 -5.08 11.60 17.84; Cl106 -2.96 11.96 18.07"}, "notes_on_the_results": {"doubts": ["In the adsorbed complex, from which the barrier counts, the gas is bonded to Hf75 and not to the reacting site. It binds there by 0.58 eV in r²SCAN+rVV10, so much of that value may be its release, and not the reaction's own barrier."]}, "run_times": ["search for a molecule's low forms with the learned potential OrbMol-v2, 2 runs (2 atoms): 9 to 16 s each on 8 vCPUs (AMD EPYC).", "search for the step's paths with the learned potential PET-MAD and D3(BJ) (106 atoms): 5,027 s on 16 vCPUs (AMD EPYC).", "r²SCAN+rVV10 relaxation, with the learned potential PET-MAD choosing the steps, 13 runs (104 to 106 atoms): 48 to 229 s each on 16 vCPUs (AMD EPYC, AMD EPYC 9755, Intel Xeon, Intel Xeon 6975P-C).", "r²SCAN+rVV10 single point, with a search for lower electronic states, 16 runs (104 to 106 atoms): 108 to 307 s each on 16 vCPUs (AMD EPYC, AMD EPYC 9755, Intel Xeon).", "r²SCAN+rVV10 relaxation of a molecule in the DFT code, with the learned potential PET-MAD choosing the steps, 3 runs (2 atoms): 9 to 16 s each on 8 vCPUs (AMD EPYC, Intel Xeon).", "r²SCAN+rVV10 single point of a molecule in the DFT code, with a search for lower electronic states, 5 runs (2 atoms): 14 to 37 s each on 8 vCPUs (AMD EPYC).", "r²SCAN+rVV10 search for saddles and their ends in the DFT code, with the learned potential PET-MAD choosing the steps (106 atoms): 497 s on 16 vCPUs (AMD EPYC).", "rev-vdW-DF2 single point of a molecule in the DFT code, with a search for lower electronic states, 4 runs (2 atoms): 15 to 21 s each on 8 vCPUs (AMD EPYC).", "RPBE single point of a molecule in the DFT code, with a search for lower electronic states, 4 runs (2 atoms): 7 to 9 s each on 8 vCPUs (AMD EPYC).", "HSE06-D3(BJ) single point of a molecule in the DFT code, with a search for lower electronic states, 4 runs (2 atoms): 12 to 19 s each on 8 vCPUs (AMD EPYC).", "ωB97M-V single point of a molecule in the DFT code, with a search for lower electronic states, 4 runs (2 atoms): 39 to 66 s each on 8 vCPUs (AMD EPYC).", "rev-vdW-DF2 single point, with a search for lower electronic states, 3 runs (104 atoms): 66 to 138 s each on 16 vCPUs (AMD EPYC 9755, Intel Xeon 6975P-C).", "RPBE single point, with a search for lower electronic states, 3 runs (104 atoms): 62 to 126 s each on 16 vCPUs (AMD EPYC 9755, Intel Xeon).", "HSE06-D3(BJ) single point, with a search for lower electronic states, 3 runs (104 atoms): 20 to 24 s each on one H100.", "ωB97M-V single point, with a search for lower electronic states, 3 runs (104 atoms): 46 to 65 s each on one H100.", "rev-vdW-DF2 single points on 4 structures in the DFT code, with a search for lower electronic states (106 atoms): 307 s on 16 vCPUs (Intel Xeon).", "RPBE single points on 4 structures in the DFT code, with a search for lower electronic states (106 atoms): 214 s on 16 vCPUs (Intel Xeon).", "HSE06-D3(BJ) single points on 4 structures in the DFT code, with a search for lower electronic states (106 atoms): 90 s on one H100.", "ωB97M-V single points on 4 structures in the DFT code, with a search for lower electronic states (106 atoms): 191 s on one H100.", "r²SCAN+rVV10 force constants by finite differences in the DFT code, 5 runs (104 to 106 atoms): 429 to 1,568 s each on 16 vCPUs (AMD EPYC, Intel Xeon).", "r²SCAN+rVV10 force constants by finite differences in the DFT code, 2 runs (2 atoms): 25 to 37 s each on 8 vCPUs (AMD EPYC).", "search for bound states with the learned potential PET-MAD and D3(BJ) (106 atoms): 328 s on 16 vCPUs (AMD EPYC).", "search for low forms with the learned potential PET-MAD and D3(BJ), 3 runs (99 to 104 atoms): 756 to 4,129 s each on 16 vCPUs (AMD EPYC).", "search for low forms with the learned potential PET-MAD and D3(BJ) (104 atoms): 1,740 s on 32 vCPUs (AMD EPYC).", "r²SCAN+rVV10 relaxation of a molecule in the DFT code, with the learned potential OrbMol-v2 choosing the steps, 2 runs (2 atoms): 12 to 13 s each on 16 vCPUs (AMD EPYC)."]}